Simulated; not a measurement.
{"formula": "Zr2VZnN", "space_group": "P4/mmm", "property": "optical response and colour of a metal", "method": {"name": "r²SCAN", "program": "dft", "known_error": "In our tests on 21 metals, its reflectance near 633 nm missed the measured one by 4 percentage points in the median, but by 19 to 28 in copper, TiN and AuAl₂, and in an earlier test by 38 in VN."}, "notes": ["The spectrum is that of independent particles, without local fields or spin–orbit coupling. The free electrons' damping isn't calculated, but taken as 0.1 eV. The transitions between bands are smeared by 0.1 eV, and their lifetimes, which would smooth peaks and dips, are left out.", "A reflectance is a flat surface's at normal incidence, and the colour is that of its mirror reflection in daylight. They and ε are means over polarisations. The film is free-standing and has that mean ε, and the sunlight is AM1.5G. The sphere is far smaller than the wavelength, and a value for a range is a mean over photon energy.", "These are the figures of the magnetic order that is given, and can change much with that order. The plasma energy and colour can be far off if the moments are false."], "caution": "Some of these results are doubtful; see the notes after them.", "structure": {"cell": {"a": 4.486, "c": 3.902}, "sites": [["Zr", "2e", 0, 0.5, 0.5], ["V", "1a", 0, 0, 0], ["Zn", "1c", 0.5, 0.5, 0], ["N", "1b", 0, 0, 0.5]], "relaxed_in": "r²SCAN", "starting_structure": "a calculated one from the Alexandria database"}, "values": {"unscreened_plasma_energy_of_free_electrons_eV": null, "polarisation_of_plasmon_and_onset": "none, as they are those of the mean ε", "lowest_plasmon_eV": null, "interband_onset_eV": null, "reflectance_percent": {"450 nm": 54, "550 nm": 53, "633 nm": 56, "650 nm": 55}, "permittivity_at_633_nm": {"ε1": 8.1, "ε2": 29}, "interband_ε2": {"0.5 eV": 31, "0.75 eV": 32, "1 eV": 35, "1.25 eV": 27, "1.5 eV": 22, "2 eV": 28, "3 eV": 15, "5 eV": 7.6}, "colour_CIELAB": {"L*": 79, "a*": 0, "b*": 0, "C*": 0}, "sunlight_absorbed_by_an_opaque_piece_percent": 46, "daylight_through_a_10_nm_film_percent": 18, "width_of_hyperbolic_range_eV": 0.0, "absorption_of_a_small_sphere_in_water_um2_per_um3": {"400 to 700 nm": 12, "700 to 1350 nm": 3.8}, "mean_interband_ε2_from_800_to_2500_nm": 30}, "ground_state": {"method": "r²SCAN", "program": "dft", "energy_above_hull_meV_per_atom": 45, "magnetic_order": "antiferromagnetic"}, "notes_on_the_results": {"notes": ["In this method it is a semimetal, whose few free carriers depend on how the Fermi level is smeared. Their plasma energy comes out about 1.3 eV (1.2 across c and 1.5 along c), which is too rough to count as a value, and the plasmon gets none either.", "Up to 8 eV, the mean ε₂ of the transitions between bands has local peaks of 35 at 0.9 eV and 29 at 1.9 eV. It is already over 1 at 0.3 eV, the lowest energy that is looked at, so no onset is given.", "At 633 nm, depending on the polarisation, it reflects 54% across c and 59% along c, a contrast of 5 points.", "The absorption of a small sphere of it in water has no strong, clear peak between 0.5 and 5 eV, but rises to 62 μm² per μm³ by 5 eV. The sphere's plasmon needs ε₁ near −3.5 and a small ε₂.", "From 5.03 eV to 5.97 eV, ε₁ is negative for one polarisation and positive for another, and that is the widest of several such stretches. But to count as hyperbolic it has to be larger in size than ε₂ in both, and no such range is 0.05 eV wide. Within that stretch it comes nearest at 5.21 eV, where ε is −1.5 + 7.4i across c and 1.2 + 5.6i along c.", "The remaining notes are on the crystal's structure and ground state.", "Only some starts reach its moments, and DFT often gives such a metal moments that the real one lacks, so this one's may not be real.", "The ground state's bands, in r²SCAN, touch or overlap only slightly, and that functional can close a real gap."]}, "run_times": {"this_property": ["r²SCAN single point with independent-particle optics (10 atoms, 576 k-points, 133 bands, k·p interpolation between the k-points, spin-polarised): 74 s on 16 vCPUs (AMD EPYC)."]}}